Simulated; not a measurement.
{"formula": "Ti6InSb", "space_group": "Pm-3", "property": "orbital make-up of the electronic states", "method": {"name": "r²SCAN, with Löwdin's projections of the states", "program": "our DFT code", "known_error": "In our tests on 61 crystals, our DFT code and VASP agreed within 0.05 eV on a centre and 1 point on a share nine times in ten, but another choice of orbitals often changes a share by 10 to 60% of itself, and typically moves a centre by 0.1 eV, or by 0.3 for an early metal's d and 0.7 for a metal's p."}, "notes": ["Our DFT code projects the states on free atoms' orbitals, made orthogonal by Löwdin's method, and our own script averages over energy, so counts and shares are approximate.", "A shell's centre is the mean energy of the middle 80% of its filled states, over all its element's atoms, and its marks are the means around their 10% and 90% points. Its count includes its share of the bonds, so a formally empty shell has one too.", "Energies are from the Fermi level, and states are counted down to −17 eV. A shell may have gaps between its marks, so its centre is a mean and needn't be a level. Weight in a distant band can pull a mark far out, and the centre too.", "Densities of states are of both spins, and are converged to about 5%, except beside narrow peaks and in dips. Those at the Fermi level are averaged over about 0.1 eV, so beside a steep edge they take in its tail.", "The rest of the states lies in shells that aren't named, such as most elements' outer s, or in no orbital, as between the atoms. Most metals' empty p shells aren't projected on, so their neighbours' counts and shares take in part of that weight.", "These states are calculated without spin–orbit coupling, which would split In 5p and Sb 5p.", "The remaining notes are on the crystal's structure and ground state.", "r²SCAN can give a metal moments that are too large, or that the real one lacks, and can choose the wrong order."], "structure": {"cell": {"a": 5.265}, "sites": [["Ti", "6f", 0.2491, 0, 0.5], ["In", "1a", 0, 0, 0], ["Sb", "1b", 0.5, 0.5, 0.5]], "relaxed_in": "r²SCAN", "starting_structure": "a calculated one from the Open Quantum Materials Database"}, "values": {"filled_shells": {"Ti 3d": {"electrons_per_atom": 2.9, "centre_eV": -1.35, "lower_mark_eV": -3.6, "upper_mark_eV": -0.3}, "In 5s": {"electrons_per_atom": 1.2, "centre_eV": -6.46, "lower_mark_eV": -7.1, "upper_mark_eV": -4.3}, "In 5p": {"electrons_per_atom": 2.9, "centre_eV": -2.35, "lower_mark_eV": -4.5, "upper_mark_eV": -1.0}, "Sb 5s": {"electrons_per_atom": 1.5, "centre_eV": -10.68, "lower_mark_eV": -10.9, "upper_mark_eV": -8.2}, "Sb 5p": {"electrons_per_atom": 3.8, "centre_eV": -4.07, "lower_mark_eV": -5.1, "upper_mark_eV": -2.0}}, "states_at_the_fermi_level_per_eV_per_atom": 0.67, "mean_states_per_eV_per_atom_in_ranges_from_the_fermi_level": {"−1.5 to 0 eV": 1.04, "−0.3 to 0 eV": 0.81, "0 to 0.3 eV": 0.82, "0 to 1.5 eV": 1.02}, "shares_at_the_fermi_level_percent": {"Ti 3d": 87, "In 5p": 3, "Sb 5p": 1, "the rest": 8}, "states_at_the_fermi_level_per_eV_per_atom_of_its_element": {"Ti 3d": 0.78, "In 5s": 0.014, "In 5p": 0.15, "Sb 5s": 0.007, "Sb 5p": 0.074}}, "ground_state": {"method": "r²SCAN", "program": "our DFT code", "energy_above_hull_meV_per_atom": 1, "magnetic_order": "ferromagnetic"}, "notes_on_the_results": {"notes": ["Within 1.5 eV of the Fermi level the density of states, per eV and atom and averaged over about 0.1 eV, is highest (1.48) at +0.90 eV. Within 1.5 eV of the Fermi level it is lowest (0.64) at −0.10 eV."]}, "run_times": {"this_property": ["Our DFT code, r²SCAN single point with density of states (8 atoms, 7×7×7 k-mesh, 13×13×13 k-mesh for the density of states, spin-polarised): 49 s on 16 vCPUs (AMD EPYC)."]}}